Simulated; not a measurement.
{"subject": "Diffusion of one Co adatom on V(110)", "series": ["Adatoms on V(110), in which the adatom changes", "Co adatoms on metals' bcc (110) faces, in which the substrate's metal changes"], "substrate": "The cell has V₆₄ and one adatom, in 10.25 × 10.25 Å at 109°, and is 21.7 Å high. It was cut from the bcc crystal (a = 2.959 Å in PBEsol), with close-packed rows along x, and its lowest 32 atoms are held. The clean slab was relaxed in each semilocal method, also from one random shake, which found nothing lower by over 0.02 eV. No other reconstruction was tried, whatever the real face does.", "method": {"PBEsol": "Plane-wave PAW in the DFT code, with a cutoff of 420 eV (the middle of a smooth one), 3 × 3 k-points centred on Γ, Gaussian smearing of 0.15 eV extrapolated to zero, and a dipole correction. Spin is collinear, with a free moment. Each site and saddle is converged to 0.03 eV/Å on DFT's own forces, and each saddle's DFT curvature along its path is negative or nearly zero, unless a doubt says otherwise. Forces had an SCF tolerance of 1e-6 eV an atom, which is looser than the default. Each energy had the default, and the program's search for lower electronic states. In a magnetic slab that search keeps the order of the slab's moments.", "r²SCAN+rVV10": "Converged in the same way at its own lattice constant (+0.6%), with a cutoff of 510 eV. Its points began at PBEsol's, and it had no search of its own for other sites or paths.", "RPBE": "Converged in the same way at its own lattice constant (+2.1%), with a cutoff of 420 eV. Its points began at PBEsol's, and it had no search of its own for other sites or paths.", "search": "The learned potential PET-OMat-S v1.0.0 and then PET-OMAD-S v1.0.0, corrected to this case's 9 PBEsol points, proposed the structures. From 6 unlike places it found 1 site and traced 2 paths between sites, and 1 exchange with one surface atom, of which DFT followed the lowest if it came within about 0.6 eV of the hops. Every energy here is DFT's, but which sites a saddle joins, and the stability of each point in other directions, rest on that corrected potential. An exchange that DFT didn't follow can still end far below the adatom's lowest site.", "left_out": "The energies have no zero-point or thermal part, and no spin–orbit coupling. The cell is neutral, and the surface has no defects but those named."}, "known_errors": ["Against 87 measured barriers on flat faces, mostly of metals, r²SCAN+rVV10's median error is 26% (0.08 eV), more often too high than too low, which misses our mark of 20%. Between cases that share an adatom or a substrate and differ by over 0.1 eV, it has the right order in 169 of 186 pairs, with a mean error of 47% of the mean difference. The measurements have errors too, and those of different laboratories sometimes differ severalfold. On the 67 that all three have, the median errors are 25% in r²SCAN+rVV10, 26% in PBEsol and 19% in RPBE.", "Against 26 measured adsorption energies of metal atoms, nearly all on metals, r²SCAN+rVV10's median error is 26% (0.53 eV; always guessing the measured median gives 15%), and it binds too strongly in 21. That misses our mark of 10%.", "A harder search from other starts, begun on another potential, was made for 24 random cases of this sort. It changed none of 31 barriers by over 0.03 eV, and 2 more had a value in only one of the searches. Rearranged structures are only met by chance, and it met one over 0.1 eV below the usual search's lowest in 1 of those cases. In one its lowest site was 1.6 eV (20%) higher.", "In 15 random cases on flat metals, two more layers with a finer k-mesh and more vacuum changed barriers by a mean of 0.01 eV (2% of their mean size) and at most 0.03 eV, and adsorption energies by a mean of 0.04 eV (1% or less of their mean size) and at most 0.14 eV. In 1 case the larger cell gave no barrier. In one more the two cells' lowest sites were unlike structures, 2.8 eV apart.", "In 11 random cases on flat metals, a wider cell changed barriers by a mean of 0.01 eV (3% of their mean size) and at most 0.07 eV, and adsorption energies by a mean of 0.04 eV (1% of their mean size) and at most 0.11 eV. In one more the two cells' lowest sites were unlike structures, 1.1 eV apart."], "meanings": "An adsorption energy is from the clean slab and the free atom, and is negative where the atom binds. A barrier for hopping is the highest saddle on the lowest route that was found from the adatom's lowest site to a copy of it, less that site's energy. A structure counts as rearranged, and not as a site, if an atom of the slab has left its place, or if the adatom lies over 2 Å below where it would touch the slab from above (by covalent radii).", "doubts": ["Some of these results are doubtful; see the notes after them."], "energies_eV": {"barrier for hopping, in the easiest direction": {"PBEsol": 0.357, "r²SCAN+rVV10": 0.224, "RPBE": 0.337}, "adsorption energy": {"PBEsol": -5.52, "r²SCAN+rVV10": -4.327, "RPBE": -4.274}}, "agreement_between_methods": ["The barrier for hopping spans 0.133 eV among these 3 methods, or 43% of their mean size.", "The adsorption energy spans 1.246 eV among these 3 methods, or 26% of their mean size.", "They agree on the sign of each energy that more than one of them gives."], "rates_per_second": {"about": "At 25, 100, 250 and 400 °C, for crossing one copy of that saddle from the site that its barrier counts from, by transition-state theory with no tunnelling or recrossing. Every method takes PBEsol's prefactors, which treat the adatom alone, on a held slab, as a quantum harmonic oscillator. The prefactors haven't been checked against measurements, and an error of 0.1 eV in a barrier changes a rate 49-fold at 25 °C and 5.6-fold at 400 °C.", "hopping, in the easiest direction": {"prefactor": "2.3e12, 2.3e12, 2.3e12, 2.3e12 (from vibrations of 2.1, 4.3 and 7.7 THz at the site, and 4.0 and 7.6 THz across the saddle)", "PBEsol": "2.1e6, 3.4e7, 8.2e8, 4.8e9", "r²SCAN+rVV10": "3.7e8, 2.1e9, 1.6e10, 4.8e10", "RPBE": "4.6e6, 6.4e7, 1.3e9, 6.8e9", "fastest_over_slowest": "1.8e2, 63, 19, 9.9"}}, "routes_in_PBEsol": {"barrier for hopping, in the easiest direction": "Routes of this height span the whole plane. On the corrected potential one of them has 1 move, of 2.6 Å, and advances by (0.8, -2.4) Å."}, "sites_and_saddles_in_PBEsol": {"lowest site": {"place": "a long bridge (the lattice's own site)", "nearest_neighbours_A": "2 V at 2.18, 1 V at 2.56, 1 V at 2.57", "height_over_the_clean_slab's_outermost_atom_A": 1.59, "most_displaced_atom_of_the_slab": "V, by 0.08 Å", "adatom's_Bader_charge_e": -0.64, "adatom's_Hirshfeld_moment_muB": 0.0, "change_in_the_work_function_eV": -0.22, "atoms_around_the_adatom_A": "Co 0.00 0.00 0.00; V 0.85 1.21 -1.60; V -0.86 -1.21 -1.60; V 1.69 -1.20 -1.51; V -1.69 1.20 -1.51; V 0.00 0.00 -3.61; V 0.04 -3.62 -1.57; V 3.43 1.17 -1.57; V -3.43 -1.17 -1.57; V -0.04 3.63 -1.57"}, "saddle of the hop": {"energy_over_the_lowest_site_eV": 0.357, "place": "a short bridge", "nearest_neighbours_A": "2 V at 2.14", "height_over_the_clean_slab's_outermost_atom_A": 1.6, "most_displaced_atom_of_the_slab": "V, by 0.17 Å", "adatom's_Bader_charge_e": -0.61, "adatom's_Hirshfeld_moment_muB": 0.0, "change_in_the_work_function_eV": -0.21, "adatom's_rough_share_of_the_motion_along_the_path": 0.93, "atoms_around_the_adatom_A": "Co 0.00 0.00 0.00; V 1.38 -0.04 -1.64; V -1.38 0.04 -1.64; V -0.40 -2.28 -1.50; V 0.40 2.29 -1.50; V 2.17 -2.43 -1.56; V -2.17 2.44 -1.57; V 0.41 -1.22 -3.60; V -0.42 1.22 -3.60; V -2.95 -2.40 -1.59; V 2.95 2.40 -1.59"}}, "clean_surface": {"work_function_eV": {"PBEsol": 4.88, "r²SCAN+rVV10": 4.93, "RPBE": 4.61}, "top_layer's_d_band_centre_from_the_Fermi_level_eV": {"PBEsol": {"V": 0.76}}, "largest_Hirshfeld_moment_of_an_atom_muB": {"PBEsol": 0.0, "r²SCAN+rVV10": 1.69, "RPBE": 0.61}}, "free_atom": {"moment_muB": {"PBEsol": 3.0, "r²SCAN+rVV10": 3.0, "RPBE": 3.0}}, "notes_on_the_results": {"doubts": ["The methods give the adatom unlike spins at its lowest site, with 0.0 μB in PBEsol, 1.7 μB in r²SCAN+rVV10 and 0.6 μB in RPBE.", "The clean slab is magnetic in r²SCAN+rVV10 (up to 1.69 μB on an atom) and RPBE (up to 0.61 μB on an atom), but not in PBEsol. That magnetism may be an error of the functional, which its values then carry."]}, "run_times": ["r²SCAN+rVV10 relaxation of a bulk metal in the DFT code (1 atoms): 10 s on 8 vCPUs (AMD EPYC).", "r²SCAN+rVV10 relaxation of a clean slab (64 atoms): 3,314 s on 16 vCPUs (AMD EPYC).", "PBEsol relaxation of a bulk metal in the DFT code (1 atoms): 11 s on 8 vCPUs (AMD EPYC).", "PBEsol relaxation of a clean slab, 2 runs (64 atoms): 143 to 254 s each on 16 vCPUs (AMD EPYC).", "search for sites and paths on the learned potential PET-OMat-S v1.0.0 (65 atoms): 126 s on 8 vCPUs (AMD EPYC).", "PBEsol single points that steer the search in the DFT code, 2 runs (65 atoms): 16 to 21 s each on one H100.", "search for sites and paths on the learned potential PET-OMAD-S v1.0.0, corrected to the DFT points so far, 2 runs (65 atoms): 149 to 191 s each on 8 vCPUs (AMD EPYC, Intel Xeon).", "PBEsol points that settle a minimum, and its search for lower states, in the DFT code (65 atoms): 45 s on one H100.", "PBEsol points that settle a saddle, and its search for lower states, in the DFT code (65 atoms): 45 s on one H100.", "PBEsol single point of a clean slab, with the search for lower states, in the DFT code (64 atoms): 211 s on 16 vCPUs (AMD EPYC).", "PBEsol states of a free atom in the DFT code (1 atoms): 26 s on 8 vCPUs (AMD EPYC).", "PBEsol single points for the adatom's vibrations in the DFT code, 2 runs (65 atoms): 25 to 27 s each on one H100.", "r²SCAN+rVV10 single point of a clean slab, with the search for lower states, in the DFT code (64 atoms): 36 s on one H100.", "r²SCAN+rVV10 states of a free atom in the DFT code (1 atoms): 152 s on 8 vCPUs (AMD EPYC).", "r²SCAN+rVV10 points that settle a minimum, and its search for lower states, in the DFT code (65 atoms): 57 s on one H100.", "r²SCAN+rVV10 points that settle a saddle, and its search for lower states, in the DFT code (65 atoms): 76 s on one H100.", "RPBE relaxation of a bulk metal in the DFT code (1 atoms): 10 s on 8 vCPUs (AMD EPYC).", "RPBE relaxation of a clean slab, 2 runs (64 atoms): 353 to 383 s each on 16 vCPUs (AMD EPYC).", "RPBE single point of a clean slab, with the search for lower states, in the DFT code (64 atoms): 347 s on 16 vCPUs (AMD EPYC).", "RPBE states of a free atom in the DFT code (1 atoms): 30 s on 8 vCPUs (AMD EPYC).", "RPBE points that settle a minimum, and its search for lower states, in the DFT code (65 atoms): 82 s on one H100.", "RPBE points that settle a saddle, and its search for lower states, in the DFT code (65 atoms): 53 s on one H100."]}